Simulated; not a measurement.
{"formula": "MnU2N3", "space_group": "Immm", "property": "surface energy and work function", "of": {"face": "(0 1 1)", "terminations": ["Mn, with N at 0.61 Å beneath it as cut", "N, with U at 0.68 Å beneath it as cut"]}, "method": {"name": "r²SCAN on a slab", "program": "dft", "known_error": "In our r²SCAN tests on four faces of Fe and Ni, work functions were 0.25 to 1.0 eV too low, and Fe's mean surface energy matched measurement; other magnets' are untested."}, "notes": ["The slab was started in the crystal's magnetic order, and no other was tried at the face.", "Its f electrons can settle in other orbitals than the crystal's, which isn't checked directly. In our tests that moved a metal's surface energy by about 0.1 J/m², and made an oxide's far too high.", "The surface stress is rough: in our test on one face of a metal, it went from 0.8 to 1.9 N/m with the mesh and the thickness.", "The moments are sizes, for each element's outermost atoms, however deep those lie. Each is within a sphere whose radius is about 0.4 of its atom's shortest bond, so a change in that bond at the face changes the value by that alone.", "The slab's two sides differ, so its energy and stress are their means, and any pair of numbers is in the order of the terminations.", "The slab is bare and stoichiometric. A learned potential (PET-OMat) chose its cut and starting positions, from which r²SCAN relaxed it, with its middle held. A reconstruction may have been missed, and no other thickness was tried.", "The values leave out spin–orbit coupling.", "The remaining notes are on the crystal's structure and ground state.", "A partly filled 5f shell has several states in r²SCAN, and a calculation can end in one that is up to 0.1 eV per atom above the lowest, with another gap and another ranking of the magnetic orders. In our tests, r²SCAN's volumes for metals with moments on uranium ran from 4% too small to 7% too large. In our tests against measurement, r²SCAN bound U₂N₃ too strongly, by 0.12 to 0.15 eV per atom, though it had UN's formation energy right.", "DFT can miss strong correlation in the 5f bands of uranium, so the real states at the Fermi level may be quite different.", "r²SCAN can give a metal moments that are too large, or that the real one lacks, and can choose the wrong order."], "caution": "The crystal's structure or ground state is in some doubt; see the notes after the results.", "values": {"mean_surface_energy_J_per_m2": 1.84, "work_function_eV": [3.93, 2.79], "mean_tensile_surface_stress_averaged_over_directions_N_per_m": -0.4, "outer_atoms_move_out_from_slab_middle_A": [{"Mn": 0.14}, {"N": -0.53}], "moment_within_spheres_of_topmost_atoms_μB": [{"Mn": 3.78, "U": 1.39}, {"Mn": 2.21, "U": 1.23}], "their_moment_within_spheres_in_the_crystal_μB": [{"Mn": 2.29, "U": 1.61}, {"Mn": 2.29, "U": 1.61}]}, "structure": {"cell": {"a": 3.359, "b": 3.803, "c": 12.154}, "sites": [["Mn", "2a", 0, 0, 0], ["U", "4i", 0, 0, 0.3545], ["N", "2d", 0.5, 0, 0.5], ["N", "4i", 0, 0, 0.1669]], "relaxed_in": "r²SCAN", "starting_structure": "a calculated one from the Materials Project", "slab": {"atoms": 18, "thickness_A": 10.9, "surface_cell": {"a": 3.36, "b": 6.59, "gamma": 75.2}}}, "ground_state": {"method": "r²SCAN", "program": "dft", "energy_above_hull_meV_per_atom": 2, "magnetic_order": "ferrimagnetic"}, "notes_on_the_results": {"notes": ["The cut breaks 18.7 Mn–U (3.09 Å), 18.7 U–N (2.55 Å), 18.7 U–U (3.59 to 3.80 Å) and 9.4 Mn–N (1.90 to 2.03 Å) bonds per nm², for the two new faces together.", "Another cut of this face gives 1.84 J/m².", "The remaining notes are on the crystal's structure and ground state.", "The ground state's moments on uranium are the spins alone, without the orbital moments that spin–orbit coupling brings. The real moments on uranium, and their order, may be quite different, and in many such metals they vanish."]}, "run_times": {"this_property": ["The learned potential PET-OMat, first guess at the structure, which DFT may not use (6 atoms): 13 s on 4 vCPUs (AMD EPYC).", "The learned potential PET-OMat, screening and relaxations of candidate slabs, 4 runs (at most 96 atoms): from 32 s (1 face) to 2.7 min (12 faces) on 16 vCPUs, summing to 4.7 min.", "r²SCAN relaxation in a fixed cell, 4 runs (spin-polarised, cell with vacuum): from 30 s (12 atoms, 110 k-points, 5 steps) to 4.5 min (36 atoms, 33 k-points, 7 steps) on 16 vCPUs (Intel Xeon), summing to 11 min.", "r²SCAN single point, 8 runs (spin-polarised): from 26 s (12 atoms, 255 k-points, cell with vacuum) to 3.8 min (18 atoms, 153 k-points, cell with vacuum) on 16 vCPUs (Intel Xeon), summing to 14 min.", "Together these used 7.9 vCPU-hours.", "These runs were for 4 cuts of its faces together."]}}